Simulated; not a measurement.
{"formula": "ScAl", "space_group": "Pm-3m", "property": "core-level binding energy in X-ray photoemission", "of": {"line": "Al 2p3/2"}, "method": {"name": "HSE06 without the valence electrons' spin–orbit coupling, with a core electron lifted to the Fermi level on one atom in a supercell of 32 atoms, and the valence electrons relaxed (ΔSCF)", "program": "dft", "known_error": "In our tests without moments, this calculation in HSE06 missed 25 measured lines of B to Ti by 0.45 eV on average, mostly on the low side."}, "notes": ["The energies are the calculation's own, with no measured line to set their scale. In the supercell, the DFT code's search for a lower state of the electrons was off. Satellites, vibrations and surfaces are left out.", "The remaining notes are on the crystal's structure and ground state.", "A real form can lie above another if it is made at high pressure or temperature. DFT can also misrank two forms, as r²SCAN puts rutile above anatase, and hcp Co above bcc."], "caution": "The crystal's structure or ground state is in some doubt; see the notes after the results.", "structure": {"cell": {"a": 3.37}, "sites": [["Sc", "1a", 0, 0, 0], ["Al", "1b", 0.5, 0.5, 0.5]], "relaxed_in": "r²SCAN", "starting_structure": "a calculated one from the Materials Project"}, "values": {"binding_energy_from_the_fermi_level_eV": 72.66, "counted_from": "the Fermi level"}, "ground_state": {"method": "r²SCAN", "program": "dft", "energy_above_hull_meV_per_atom": 6, "magnetic_order": "none"}, "notes_on_the_results": {"notes": ["The same calculation in plain r²SCAN gives 74.07 eV. Part of that difference is the core's own, and alike in all of the element's crystals.", "The remaining notes are on the crystal's structure and ground state.", "The crystal lies 6 meV per atom above another structure of this formula, one from OQMD in space group Pbam."]}, "run_times": {"this_property": ["HSE06 single point (2 atoms, 1,024 k-points): 13 s on 16 vCPUs (AMD EPYC).", "HSE06 ΔSCF core-level binding energy from a ground state and a spin-polarised core-hole run (32 atoms, 4×4×4 k-mesh): 10 min on 16 vCPUs (AMD EPYC).", "r²SCAN single point (2 atoms, 1,024 k-points): 3 s on 4 vCPUs (Intel Xeon).", "r²SCAN ΔSCF core-level binding energy from a ground state and a spin-polarised core-hole run (32 atoms, 4×4×4 k-mesh): 35 s on 16 vCPUs (AMD EPYC).", "Together these used 3.0 vCPU-hours."]}}